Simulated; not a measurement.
{"formula": "AcMg2TaN4", "space_group": "Pmn2_1", "property": "electric field gradients and quadrupole couplings", "method": {"name": "r²SCAN", "program": "dft", "known_error": "In our tests on 74 crystals, 83 quadrupole couplings of various elements lay typically 10% from the measured ones, and within 25% four times in five, though small ones can be far off."}, "notes": ["The gradients are for atoms at rest. Vzz is the tensor's principal value of largest size. A coupling is the size of eQVzz/h, for the isotope's tabulated quadrupole moment Q (Stone, IAEA, INDC(NDS)-0833, 2021). A site's number counts its element's sites in the structure's order.", "Spin–orbit coupling is left out, which can move the gradients at and beside Ta. In our tests it moved some heavy elements' by next to nothing, and Bi's in Bi₂Se₃ by over half.", "We haven't compared a gradient at Ac with measurement, so the known error doesn't cover it.", "The remaining notes are on the crystal's structure and ground state.", "The gap in r²SCAN is typically 20 to 30% too narrow, by our tests."], "caution": "Some of these results are doubtful; see the notes after them.", "structure": {"cell": {"a": 7.595, "b": 5.827, "c": 5.576}, "sites": [["Mg", "4b", 0.2492, 0.171, 0], ["Ac", "2a", 0, 0.3091, 0.4876], ["Ta", "2a", 0, 0.7004, 0.0045], ["N", "2a", 0, 0.3647, 0.9615], ["N", "2a", 0, 0.7315, 0.3527], ["N", "4b", 0.2083, 0.842, 0.8681]], "relaxed_in": "r²SCAN", "starting_structure": "a calculated one from the Alexandria database"}, "values": {"sites": {"Mg": {"Vzz_1e21_V_per_m2": 0.91, "asymmetry": 0.61, "isotope": "25Mg", "quadrupole_coupling_size_MHz": 4.36, "highest_NQR_line_MHz": 1.23}, "Ac": {"Vzz_1e21_V_per_m2": 23.9, "asymmetry": 0.3}, "Ta": {"Vzz_1e21_V_per_m2": 15.0, "asymmetry": 0.78, "isotope": "181Ta", "quadrupole_coupling_size_MHz": 1149, "highest_NQR_line_MHz": 230}, "N1": {"Vzz_1e21_V_per_m2": -2.23, "asymmetry": 0.85, "Vzz_axis": "at 26° to its shortest bond (to Ta)", "isotope": "14N", "quadrupole_coupling_size_MHz": 1.1, "highest_NQR_line_MHz": 1.06}, "N2": {"Vzz_1e21_V_per_m2": -1.85, "asymmetry": 0.89, "Vzz_axis": "towards a neighbouring Ta", "isotope": "14N", "quadrupole_coupling_size_MHz": 0.912, "highest_NQR_line_MHz": 0.887}, "N3": {"Vzz_1e21_V_per_m2": -1.86, "asymmetry": 0.52, "Vzz_axis": "at 30° to its shortest bond (to Ta)", "isotope": "14N", "quadrupole_coupling_size_MHz": 0.919, "highest_NQR_line_MHz": 0.807}}}, "ground_state": {"method": "r²SCAN", "program": "dft", "energy_above_hull_meV_per_atom": 6, "magnetic_order": "none"}, "notes_on_the_results": {"notes": ["By Löwdin's projections, N1's p orbital along the axis of Vzz holds 1.49 electrons, and the two across it 1.47 each on average; N2's p orbital along the axis of Vzz holds 1.47 electrons, and the two across it 1.48 each on average; N3's p orbital along the axis of Vzz holds 1.48 electrons, and the two across it 1.50 each on average. These counts move charge from anions to cations, so they compare only between sites with like neighbours, and to about 0.03 electron. In our tests an imbalance of under 0.2 electron followed the gradient poorly.", "Where the asymmetry is near 1, Vzz's sign and axis say little."]}, "run_times": {"this_property": ["r²SCAN single point with electric field gradients (16 atoms, 150 k-points): 52 s on 4 vCPUs (Intel Xeon).", "r²SCAN single point (16 atoms, 150 k-points): 1.9 min on 4 vCPUs (Intel Xeon).", "Together these used 11 vCPU-minutes."]}}